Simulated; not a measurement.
{"formula": "TmAs", "space_group": "Fm-3m", "property": "optical response and colour of a metal", "method": {"name": "r²SCAN", "program": "our DFT code", "known_error": "In our tests on 21 metals, its reflectance near 633 nm missed the measured one by 4 percentage points in the median, but by 19 to 28 in copper, TiN and AuAl₂, and in an earlier test by 38 in VN."}, "notes": ["The spectrum is that of independent particles, without local fields or spin–orbit coupling. The free electrons' damping isn't calculated, but taken as 0.1 eV. The transitions between bands are smeared by 0.1 eV, and their lifetimes, which would smooth peaks and dips, are left out.", "A reflectance is a flat surface's at normal incidence, and the colour is that of its mirror reflection in daylight. They and ε are means over polarisations. The film is free-standing and has that mean ε, and the sunlight is AM1.5G. The sphere is far smaller than the wavelength, and a value for a range is a mean over photon energy.", "The 4f electrons of Tm are held in the core, so every transition from or to them is missing.", "The lowest plasmon is taken as the first energy at which ε₁ rises through zero with an ε₂ under 2, or under 5 if that zero is sharp. The strongest peak of energy loss can lie far higher. Over 8 eV ε₁ often grazes zero, so the plasmon can be many eV wide, and another zero could have counted. Its energy hasn't been tested against measurement.", "The remaining notes are on the crystal's structure and ground state.", "Tm is calculated as trivalent, with its 4f electrons held in the core, so their moment and levels are left out. Its PAW file is pslibrary's, regenerated with an added f projector that was set by agreement with VASP."], "structure": {"cell": {"a": 5.719}, "sites": [["Tm", "4a", 0, 0, 0], ["As", "4b", 0.5, 0.5, 0.5]], "relaxed_in": "r²SCAN", "starting_structure": "a measured one from the Crystallography Open Database"}, "values": {"unscreened_plasma_energy_of_free_electrons_eV": 2.02, "lowest_plasmon_eV": 11.62, "interband_onset_eV": null, "reflectance_percent": {"450 nm": 35, "550 nm": 36, "633 nm": 38, "650 nm": 38}, "permittivity_at_633_nm": {"ε1": 8.5, "ε2": 11}, "interband_ε2": {"0.5 eV": 2.1, "0.75 eV": 0.28, "1 eV": 2.9, "1.25 eV": 9.4, "1.5 eV": 12, "2 eV": 11, "3 eV": 9.4, "5 eV": 10}, "colour_CIELAB": {"L*": 67, "a*": 1, "b*": 2, "C*": 2}, "sunlight_absorbed_by_an_opaque_piece_percent": 63, "daylight_through_a_10_nm_film_percent": 39, "absorption_of_a_small_sphere_in_water_um2_per_um3": {"400 to 700 nm": 12, "700 to 1350 nm": 3.4}, "mean_interband_ε2_from_800_to_2500_nm": 5.1}, "ground_state": {"method": "r²SCAN", "program": "our DFT code", "energy_above_hull_meV_per_atom": 0, "magnetic_order_without_4f_moments": "none"}, "notes_on_the_results": {"notes": ["The mean ε₁ first rises through zero at 0.55 eV, but with an ε₂ of 3.9 that is too damped to count as a plasmon. With such a loss a zero counts only if its width is under a fifth of its energy, and this one's width is 0.13 eV, which depends on the assumed damping. The lowest zero that is sharp, or has little loss, is the plasmon at 11.62 eV.", "Up to 8 eV, the mean ε₂ of the transitions between bands has local peaks of 13 at 1.6 eV and 11 at 5.7 eV. It is already over 1 at 0.3 eV, the lowest energy that is looked at, so no onset is given. But it falls under 1 higher up. Counting only energies below 5 eV, it stays there longest from 0.60 eV, and that stretch ends at 0.92 eV. A clear window, in which it stays under 1 just above the plasmon, is looked for only where the plasmon lies under 5 eV.", "Between 0.5 and 5 eV, a small sphere of it in water absorbs with its most prominent peak at 0.51 eV, where its cross-section for each volume is 11 μm² per μm³ and ε is −2.3 + 4.9i. By 5 eV that cross-section has risen further, to 37. The sphere's plasmon needs ε₁ near −3.5 and a small ε₂."]}, "run_times": {"this_property": ["Our DFT code, r²SCAN single point with independent-particle optics (2 atoms, 11×11×11 k-mesh, 19 empty bands): 16 s on 4 vCPUs (AMD EPYC)."]}}